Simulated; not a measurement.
{"formula": "AgCuAl2Te4", "space_group": "I-4", "property": "point defect", "of": {"defect": "Mg on Al's site", "site": ["Al", "2d", 0, 0.5, 0.75]}, "method": {"name": "r²SCAN+rVV10 supercell at one k-point, searched from several starting structures in PBEsol, corrected for its size, and set against HSE06's band edges", "program": "VASP 6.6.1, with our DFT code for the band edges and the permittivity, and pydefect 0.10.1 for the correction", "known_error": "Twenty-four acceptors' levels were 0.26 eV from measured ones on average, and mostly too deep; formation energies were 0.5 eV off for Schottky and Frenkel pairs, nearly all in halides, and a like calculation of neutral oxygen vacancies was 0.8 eV off."}, "notes": ["Charges from +1 to −1 were calculated, in a supercell of 48 atoms whose images lie 11.5 Å apart. There, at one mean-value k-point, away from Γ, VASP relaxed seven defect structures with PBEsol, and then, with r²SCAN+rVV10, the best at each charge that the defect held. A relaxation stops, often at its first step in the second functional, once it is predicted to gain under 4 meV more in the first or 8 meV in the second, and that gain is counted. One that runs out of steps may have up to 50 meV left. The size correction (after Kumagai and Oba) uses a static permittivity of 9.7 to 9.9 by axis. Of two sites it is on the one that is lowest at a charge of −1, by 0.11 eV in PBEsol. Its other charges were started only there, and on another site its levels may differ.", "Only the nearest neighbours are listed, so longer bonds may be left out.", "The remaining notes are on the crystal's structure and ground state.", "r²SCAN+rVV10 puts Cu's and Ag's filled d levels too high, so such a compound's gap is typically 0.6 to 1.1 eV too narrow, and can close.", "With spin–orbit coupling a gap in r²SCAN+rVV10 is usually too narrow, so it needn't be nearer the real one than the gap without."], "structure": {"cell": {"a": 6.16, "c": 12.05}, "sites": [["Ag", "2a", 0, 0, 0], ["Cu", "2c", 0, 0.5, 0.25], ["Al", "2b", 0, 0, 0.5], ["Al", "2d", 0, 0.5, 0.75], ["Te", "8g", 0.2372, 0.2445, 0.3692]], "relaxed_in": "r²SCAN+rVV10", "starting_structure": "a calculated one from the Open Quantum Materials Database"}, "values": {"host_band_gap_eV": 2.12, "stable_charges": [0, -1], "transition_levels": [{"charges": "0/-1", "above_valence_band_eV": 0.08, "below_conduction_band_eV": 2.04, "kind": "shallow acceptor"}], "formation_energy_with_fermi_level_at_valence_band_top_eV": {"0": 0.81, "-1": 0.89}, "formation_energy_with_fermi_level_in_mid_gap_eV": -0.17, "growth_for_these_energies": {"favours_the_defect": "most", "chemical_potentials_from_elements_at_0_K_eV": {"Mg": -1.97, "Al": -1.34}, "in_equilibrium_with": ["the phases into which the crystal would decompose, in its place", "solid CuAlTe₂ from the Materials Project", "solid Ag₂Te from the Materials Project", "solid MgTe from the Materials Project", "solid MgTe₂ from the Materials Project"]}}, "ground_state": {"method": "r²SCAN+rVV10", "program": "our DFT code", "energy_above_hull_meV_per_atom": 7, "magnetic_order": "none"}, "notes_on_the_results": {"notes": ["Aligned by the mean electrostatic potential, HSE06's valence-band top lies 0.43 eV below r²SCAN+rVV10's, and its conduction-band bottom 0.10 eV above r²SCAN+rVV10's, whose gap is 1.60 eV with the supercell's settings. These values leave out spin–orbit coupling, which narrows the ground state's gap by 0.14 eV. Unless it is said below, a deep level stays put while those edges move, so its depth changes by that edge's shift.", "The level (0/−1) is shallow: no deeper state of its hole was found by a search that began in PBEsol, and a hydrogen-like model with a calculated band mass of 0.55 free-electron masses binds it by roughly 0.078 eV.", "At a charge of −1, it has 4 Te at 2.74 Å, where Al had 4 Te at 2.64 Å.", "These energies put the crystal 7 meV per atom above its competing phases of other formulas, which is within the functional's error, so it is taken as level with them, which narrows the chemical potentials' range or fixes them.", "With the Fermi level less than 1.23 eV below the conduction-band bottom its energy is below zero, so it would form until it had pushed the Fermi level back."]}, "run_times": {"this_property": ["Our DFT code, r²SCAN single point, 2 runs (8 atoms): 10 s (36 k-points) and 19 s (200 k-points) on 4 vCPUs (AMD EPYC).", "Our DFT code, r²SCAN single point with band energies, 3 runs (8 atoms): from 14 s (36 k-points, bands at 18 k-points) to 20 s (36 k-points, bands at 62 k-points) on 4 vCPUs (AMD EPYC), summing to 48 s.", "Our DFT code, HSE06 single point with band energies (8 atoms, 4×4×4 k-mesh, bands at 2 k-points): 80 s on 16 vCPUs (AMD EPYC).", "Our DFT code, r²SCAN DFPT Γ-point phonons, permittivity and Born charges with their ground state (8 atoms, 75 k-points, 6×6×6 k-mesh for the density and further k-points of its own for the field's response): 62 s on 16 vCPUs (AMD EPYC).", "pydefect, finite-size charge corrections, 6 runs: 2 to 3 s each on 4 vCPUs (AMD EPYC), summing to 13 s.", "Its runs, timed or not, include those on the perfect crystal, and any on an element, but not those behind its hull of competing phases."]}}